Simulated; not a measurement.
{"formula": "C4H20FO4P", "space_group": "I4_1/a", "property": "effective masses", "method": {"name": "r²SCAN+rVV10 without spin–orbit coupling or phonons, as the bare bands' conductivity masses, averaged over each edge's carriers at 300 K", "program": "The DFT code and BoltzTraP2 26.3.1"}, "notes": ["A carrier's mass is the harmonic mean over directions.", "The distance to the next band is the least at one k-point, among the states within 0.1 eV of the edge.", "A density-of-states mass gives the effective density of states at 300 K, and can lie under the conductivity mass where a band isn't parabolic.", "Values are capped at 50 mₑ. A heavier mass is only rough, and the interpolation's noise can make it far too light.", "Coordinates of k are in the reciprocal axes of the conventional cell.", "The remaining notes are on the crystal's structure and ground state.", "In a crystal of molecules, the gap in r²SCAN+rVV10 was typically 35 to 45% narrower than by G₀W₀ in our tests."], "caution": "Some of these results are doubtful; see the notes after them.", "structure": {"origin_choice": 2, "cell": {"a": 10.748, "c": 7.858}, "sites": [["C", "16f", 0.0888, 0.1476, 0.9937], ["H", "16f", 0.0272, 0.1021, 0.9026], ["H", "16f", 0.0483, 0.4086, 0.3248], ["H", "16f", 0.091, 0.3685, 0.6612], ["H", "16f", 0.1339, 0.0784, 0.0744], ["H", "16f", 0.1577, 0.4917, 0.596], ["P", "4a", 0, 0.25, 0.125], ["O", "16f", 0.1424, 0.4399, 0.6969], ["F", "4b", 0, 0.25, 0.625]], "relaxed_in": "r²SCAN+rVV10", "starting_structure": "a measured one from the Crystallography Open Database"}, "values": {"electron_mass_mₑ": 0.55, "electron_density_of_states_mass_mₑ": 0.54, "effective_density_of_conduction_states_at_300_K_per_cm3": 1e+19, "conduction_bottom_at": "Γ", "distance_to_the_next_conduction_band_eV": 1.04, "hole_mass_mₑ": "over 50", "hole_masses_by_direction_mₑ": {"in the ab plane": "over 50", "along c": "over 50"}, "hole_density_of_states_mass_mₑ": 40, "effective_density_of_valence_states_at_300_K_per_cm3": 6.5e+21, "valence_top_at": "zone-boundary point k = (0.5, 0.5, 0)", "distance_to_the_next_valence_band_eV": 0.0}, "ground_state": {"method": "r²SCAN+rVV10", "program": "dft", "energy_above_hull_meV_per_atom": 52, "magnetic_order": "none"}, "notes_on_the_results": {"notes": ["Holes, whose edge lies at the zone-boundary point k = (0.5, 0.5, 0): 83 mₑ in the ab plane and 51 along c, with a harmonic mean of 69. Their density-of-states mass, with all bands and valleys, is 40.5 mₑ. Two bands meet at the edge, to within 5 meV.", "The interpolation failed our checks on a uniform k-mesh of 160 points, so these masses are from one of 320, with any finer points near the band edges.", "The remaining notes are on the crystal's structure and ground state.", "Its volume ends 9% smaller than in the measured structure from which it began. The calculation leaves out thermal and zero-point expansion."], "on_the_method": {"known_error": "We have no test on crystals of molecules or on bands as narrow as its holes', whose masses depend strongly on the functional, and whose real carriers often hop as small polarons."}}, "run_times": {"this_property": ["r²SCAN+rVV10 single point with band energies, 12 runs (60 atoms, 3×3×3 k-mesh): from 5 s (bands at 1 k-point) to 33 s (bands at 320 k-points) on 16 vCPUs (AMD EPYC), summing to 3.8 min.", "BoltzTraP2, band interpolation and Boltzmann transport, 2 runs (60 atoms, 9 bands): 4 s (174 irreducible k-points) and 6 s (470 irreducible k-points) on 4 vCPUs (Intel Xeon).", "Together these used 61 vCPU-minutes."]}}